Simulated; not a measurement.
{"formula": "NaAcTi2O6", "space_group": "Imm2", "property": "electric field gradients and quadrupole couplings", "method": {"name": "r²SCAN", "program": "dft", "known_error": "In our tests on 74 crystals, 83 quadrupole couplings of various elements lay typically 10% from the measured ones, and within 25% four times in five, though small ones can be far off."}, "notes": ["The gradients are for atoms at rest. Vzz is the tensor's principal value of largest size. A coupling is the size of eQVzz/h, for the isotope's tabulated quadrupole moment Q (Stone, IAEA, INDC(NDS)-0833, 2021). A site's number counts its element's sites in the structure's order.", "We haven't compared a gradient at Ac with measurement, so the known error doesn't cover it.", "The values leave out spin–orbit coupling.", "The remaining notes are on the crystal's structure and ground state.", "The gap in r²SCAN is typically 20 to 30% too narrow, by our tests."], "structure": {"cell": {"a": 5.534, "b": 7.784, "c": 5.531}, "sites": [["Na", "2a", 0, 0, 0], ["Ac", "2b", 0, 0.5, 0.0026], ["Ti", "4d", 0, 0.249, 0.4983], ["O", "2a", 0, 0, 0.5487], ["O", "2b", 0, 0.5, 0.4821], ["O", "8e", 0.2484, 0.2335, 0.2617]], "relaxed_in": "r²SCAN", "starting_structure": "a guess, made by putting other elements into another crystal's structure, and relaxing or resizing it with learned potentials"}, "values": {"sites": {"Na": {"Vzz_1e21_V_per_m2": -0.33, "asymmetry": 0.34, "Vzz_axis": "along c (towards a neighbouring O)", "isotope": "23Na", "quadrupole_coupling_size_MHz": 0.824, "highest_NQR_line_MHz": 0.42}, "Ac": {"Vzz_1e21_V_per_m2": -2.64, "asymmetry": 0.6}, "Ti": {"Vzz_1e21_V_per_m2": -0.21, "asymmetry": 0.8, "isotope": "49Ti", "quadrupole_coupling_size_MHz": 1.25, "highest_NQR_line_MHz": 0.25}, "O1": {"Vzz_1e21_V_per_m2": -2.73, "asymmetry": 0.35, "isotope": "17O", "quadrupole_coupling_size_MHz": 1.69, "highest_NQR_line_MHz": 0.496}, "O2": {"Vzz_1e21_V_per_m2": -2.42, "asymmetry": 0.5, "isotope": "17O", "quadrupole_coupling_size_MHz": 1.5, "highest_NQR_line_MHz": 0.43}, "O3": {"Vzz_1e21_V_per_m2": -2.35, "asymmetry": 0.43, "isotope": "17O", "quadrupole_coupling_size_MHz": 1.46, "highest_NQR_line_MHz": 0.422}}}, "ground_state": {"method": "r²SCAN", "program": "dft", "energy_above_hull_meV_per_atom": 14, "magnetic_order": "none"}, "notes_on_the_results": {"notes": ["The remaining notes are on the crystal's structure and ground state.", "The crystal's relaxation began in space group Pmn2_1 with 20 atoms in the primitive cell, and ended within 0.03 Å of the higher symmetry of space group Imm2.", "The crystal lies 14 meV per atom above another structure of this formula, one from our own calculations in space group Amm2."]}, "run_times": {"this_property": ["r²SCAN single point with electric field gradients (10 atoms, 300 k-points): 20 s on 4 vCPUs (Intel Xeon)."]}}